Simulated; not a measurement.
{"formula": "LaRhCuSi2", "space_group": "I-4m2", "property": "optical response and colour of a metal", "method": {"name": "r²SCAN", "program": "dft", "known_error": "In our tests on 21 metals, its reflectance near 633 nm missed the measured one by 4 percentage points in the median, but by 19 to 28 in copper, TiN and AuAl₂, and in an earlier test by 38 in VN."}, "notes": ["The spectrum is that of independent particles, without local fields or spin–orbit coupling. The free electrons' damping isn't calculated, but taken as 0.1 eV. The transitions between bands are smeared by 0.1 eV, and their lifetimes, which would smooth peaks and dips, are left out.", "A reflectance is a flat surface's at normal incidence, and the colour is that of its mirror reflection in daylight. They and ε are means over polarisations. The film is free-standing and has that mean ε, and the sunlight is AM1.5G. The sphere is far smaller than the wavelength, and a value for a range is a mean over photon energy.", "r²SCAN puts the filled d bands of Cu too high, so any transitions from them begin too low, in a true metal by some tenths of an eV. r²SCAN misplaces the f levels of La, so the transitions from or to them are unreliable.", "The lowest plasmon is taken as the first energy at which ε₁ rises through zero with an ε₂ under 2, or under 5 if that zero is sharp. The strongest peak of energy loss can lie far higher. Over 8 eV ε₁ often grazes zero, so the plasmon can be many eV wide, and another zero could have counted. Its energy hasn't been tested against measurement."], "structure": {"cell": {"a": 4.182, "c": 9.938}, "sites": [["La", "2a", 0, 0, 0], ["Rh", "2c", 0, 0.5, 0.25], ["Cu", "2d", 0, 0.5, 0.75], ["Si", "4e", 0, 0, 0.3741]], "relaxed_in": "r²SCAN", "starting_structure": "a calculated one from the Alexandria database"}, "values": {"unscreened_plasma_energy_of_free_electrons_eV": 4.6, "least_unscreened_plasma_energy_over_polarisations_eV": 4.02, "polarisation_of_plasmon_and_onset": "along c", "lowest_plasmon_eV": 15.2, "interband_onset_eV": null, "reflectance_percent": {"450 nm": 37, "550 nm": 41, "633 nm": 46, "650 nm": 48}, "permittivity_at_633_nm": {"ε1": 0.0, "ε2": 9.1}, "interband_ε2": {"0.5 eV": 64, "0.75 eV": 46, "1 eV": 26, "1.25 eV": 16, "1.5 eV": 13, "2 eV": 9.0, "3 eV": 11, "5 eV": 9.2}, "colour_CIELAB": {"L*": 70, "a*": 1, "b*": 4, "C*": 4}, "sunlight_absorbed_by_an_opaque_piece_percent": 44, "daylight_through_a_10_nm_film_percent": 39, "width_of_hyperbolic_range_eV": 0.0, "absorption_of_a_small_sphere_in_water_um2_per_um3": {"400 to 700 nm": 21, "700 to 1350 nm": 7.6}, "mean_interband_ε2_from_800_to_2500_nm": 31}, "ground_state": {"method": "r²SCAN", "program": "dft", "energy_above_hull_meV_per_atom": 76, "magnetic_order": "none"}, "notes_on_the_results": {"notes": ["The free electrons' plasma energy is 4.60 eV (4.0 across c and 5.6 along c). The plasmon is given for light polarised along c, where the crystal conducts best. That polarisation's ε₁ first rises through zero at 2.16 eV, but with an ε₂ of 5.6 that is too damped to count as a plasmon. The lowest zero that is sharp, or has little loss, is the plasmon at 15.20 eV.", "Up to 8 eV, the mean ε₂ of the transitions between bands has local peaks of 11 at 2.3 eV and 9.5 at 5.7 eV. For light polarised along c, the ε₂ of the transitions between bands is already over 1 at 0.3 eV, the lowest energy that is looked at, so no onset is given. A clear window, in which it stays under 1 just above the plasmon, is looked for only where the plasmon lies under 5 eV.", "At 633 nm, by axis, ε is 2.4 + 11i across c and −4.8 + 5.4i along c. Depending on the polarisation, it reflects 40% across c and 58% along c, a contrast of 18 points.", "Between 0.5 and 5 eV, a small sphere of it in water absorbs with its most prominent peak at 3.68 eV, where its cross-section for each volume is 36 μm² per μm³ and ε is 1.0 + 7.8i for the polarisation that absorbs most. The sphere's plasmon needs ε₁ near −3.5 and a small ε₂.", "From 1.84 eV to 2.16 eV, ε₁ is negative for one polarisation and positive for another, and that is the widest of several such stretches. But to count as hyperbolic it has to be larger in size than ε₂ in both, and no such range is 0.05 eV wide. Within that stretch it comes nearest at 2.08 eV, where ε is 3.7 + 12i across c and −1.7 + 5.1i along c."]}, "run_times": {"this_property": ["r²SCAN single point with independent-particle optics (5 atoms, 864 k-points, 73 bands, k·p interpolation between the k-points): 59 s on 4 vCPUs (AMD EPYC)."]}}